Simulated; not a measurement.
{"material": "amorphous Y₀.₆Al₀.₄O₁.₅ on Si", "family": "amorphous insulators on silicon, germanium and other cubic channels", "design": {"channel": "Si", "host": "Y", "guest": "Al", "share": 0.4, "nitrogen": 0}, "what": "one periodic stack of amorphous Y₀.₆Al₀.₄O₁.₅ and Si(001), with two interfaces", "formula": "Al19Y29O88Si88", "method": "A stack is periodic, with two abrupt interfaces on Si(001), and has no native oxide, interlayer, hydrogen or fixed charge. The insulator has just enough extra anions to take the electrons of the faces' cut bonds. The insulator was melted and quenched between the faces by the learned potential PET-MAD, with every mass set to 25 u, under restraints that keep the channel whole, its back bonds free of anions, the anions apart and the film unpolarised. Then r²SCAN relaxed it for up to about eight steps at one k-point, with the channel's inner planes held, and lined up the two sides by the potentials at their atoms. The insulator's edges are medians over 6 cells of the glass alone, which PET-MAD quenched and r²SCAN relaxed. They are from PBE0 with 1/ε∞ of exact exchange, in one snapshot of PET-MAD's zero-point and 300 K vibrations. The channel's edges are HSE06's at r²SCAN's lattice, with the valence edge raised as spin–orbit coupling raises r²SCAN's. The code is our DFT code, but for the channel's lattice and spin–orbit shift and the glass's ε∞, which are VASP's.", "check_against_measurements": {"summary": "This method failed its check, against internal photoemission from one group on 12 channels and photoemission from seven groups on silicon. Between channels, a change in the insulator's conduction edge over the channel's valence edge was 0.68 eV off (root mean square), where 0.5 was allowed and predicting no change gives 0.70. A change of insulator was 0.69 eV off for electrons, against 0.64, and 0.87 for holes, against 0.92. Without silica, both were about twice as far off as predicting no change. Against internal photoemission, the conduction edges of insulators other than silica lay 0.5 eV too low on silicon, on average, and 0.5 eV too high on germanium. Barriers for holes were 0.7 eV too high on average, and Al₂O₃'s and HfO₂'s on silicon 0.9 to 2.3 eV too high. Nine of the alloy channels weren't compared, SiGe among them. The channel's gap, which the barrier for electrons subtracts, is unchecked, as are the density, the permittivity and the bonds.", "properties": {}}, "caveats": ["The potential feels no long-range field, and it sets where the ions near the interface end up, and so the interface's dipole. Melting eight pairs again in r²SCAN moved their mean barriers by up to 0.7 eV, and the standard errors leave that out.", "A stack has a gap if r²SCAN gives it over 0.3 eV at its one k-point. The others are averaged in, and the mean is unsound if they are the majority.", "By our own rule, a cell is partly crystallised if its cations' strongest Bragg peak is over half a perfect crystal's. Glassy ones have 0.15 to 0.4 of it, and some lie between.", "The hybrid's gaps of these glasses can miss those of real films by about 2 eV either way. Silica's is 9.9 eV against a measured 8.9 (Afanas'ev and Stesmans, 2000)."], "against_photoemission": "This very pair wasn't compared. In the check's Y₂O₃ on Si, the insulator's conduction edge over the channel's valence edge is 0.13 eV below the median of 2 series of measurements (whose values span 0.4 eV), and the barrier for holes is 0.14 eV below the median of 2 series of measurements (whose values span 0.8 eV). This design may miss by another amount.", "this_stack": {"electron_barrier_ev": 1.166, "hole_barrier_ev": 3.923, "r2scan_gap_at_one_k_point_ev": 1.286}, "mean_of_all_stacks": {"electron_barrier_ev": 1.752, "hole_barrier_ev": 3.337, "percent_with_a_gap": 100.0}, "partly_crystallised": false, "strongest_bragg_peak_of_the_cations": 0.185, "mean_atom_of_the_channel_faces": {"bonds_to_insulator_anions": 2.0, "bonds_to_insulator_cations": 0.0, "bonds_along_the_face": 0.0, "share_with_under_four_bonds": 0.0}, "largest_force_left_ev_angstrom": 0.072, "quench_ps": 13.8, "structure_from_learned_potential": {"lattice_angstrom": [[10.88, 0.0, 0.0], [0.0, 10.88, 0.0], [0.0, 0.0, 31.426]], "sites_fractional": [["Si", 0.0265, 0.0204, 0.4351], ["Si", 0.2348, 0.2286, 0.4334], ["Si", 0.0276, 0.5292, 0.4376], ["Si", 0.2395, 0.7279, 0.4239], ["Si", 0.5329, 0.0228, 0.433], ["Si", 0.7327, 0.2357, 0.4302], ["Si", 0.5226, 0.5193, 0.4264], ["Si", 0.728, 0.7283, 0.4332], ["Si", 0.1226, 0.3747, 0.3931], ["Si", 0.3795, 0.123, 0.3911], ["Si", 0.1228, 0.8764, 0.389], ["Si", 0.3799, 0.6212, 0.3834], ["Si", 0.63, 0.3751, 0.3859], ["Si", 0.8806, 0.1241, 0.3915], ["Si", 0.6319, 0.8766, 0.3896], ["Si", 0.878, 0.6251, 0.3925], ["Si", 0.9994, 0.2523, 0.3474], ["Si", 0.2525, 0.9999, 0.3468], ["Si", 0.9976, 0.7506, 0.3467], ["Si", 0.2471, 0.4943, 0.3458], ["Si", 0.4985, 0.2502, 0.3459], ["Si", 0.7554, 0.0017, 0.3466], ["Si", 0.5036, 0.7559, 0.3451], ["Si", 0.7571, 0.5021, 0.346], ["Si", 0.125, 0.125, 0.3029], ["Si", 0.375, 0.375, 0.3029], ["Si", 0.125, 0.625, 0.3029], ["Si", 0.375, 0.875, 0.3029], ["Si", 0.625, 0.125, 0.3029], ["Si", 0.875, 0.375, 0.3029], ["Si", 0.625, 0.625, 0.3029], ["Si", 0.875, 0.875, 0.3029], ["Si", 0.0, 0.0, 0.2597], ["Si", 0.25, 0.25, 0.2597], ["Si", 0.0, 0.5, 0.2597], ["Si", 0.25, 0.75, 0.2597], ["Si", 0.5, 0.0, 0.2597], ["Si", 0.75, 0.25, 0.2597], ["Si", 0.5, 0.5, 0.2597], ["Si", 0.75, 0.75, 0.2597], ["Si", 0.125, 0.375, 0.2164], ["Si", 0.375, 0.125, 0.2164], ["Si", 0.125, 0.875, 0.2164], ["Si", 0.375, 0.625, 0.2164], ["Si", 0.625, 0.375, 0.2164], ["Si", 0.875, 0.125, 0.2164], ["Si", 0.625, 0.875, 0.2164], ["Si", 0.875, 0.625, 0.2164], ["Si", 0.0, 0.25, 0.1731], ["Si", 0.25, 0.0, 0.1731], ["Si", 0.0, 0.75, 0.1731], ["Si", 0.25, 0.5, 0.1731], ["Si", 0.5, 0.25, 0.1731], ["Si", 0.75, 0.0, 0.1731], ["Si", 0.5, 0.75, 0.1731], ["Si", 0.75, 0.5, 0.1731], ["Si", 0.125, 0.125, 0.1298], ["Si", 0.375, 0.375, 0.1298], ["Si", 0.125, 0.625, 0.1298], ["Si", 0.375, 0.875, 0.1298], ["Si", 0.625, 0.125, 0.1298], ["Si", 0.875, 0.375, 0.1298], ["Si", 0.625, 0.625, 0.1298], ["Si", 0.875, 0.875, 0.1298], ["Si", 0.0018, 0.9965, 0.0853], ["Si", 0.2481, 0.2543, 0.0848], ["Si", 0.9956, 0.5009, 0.0846], ["Si", 0.248, 0.7546, 0.0844], ["Si", 0.4962, 0.998, 0.0858], ["Si", 0.7505, 0.254, 0.0882], ["Si", 0.4983, 0.4987, 0.0865], ["Si", 0.7519, 0.7495, 0.0853], ["Si", 0.1171, 0.3761, 0.04], ["Si", 0.3759, 0.1279, 0.0419], ["Si", 0.123, 0.8759, 0.037], ["Si", 0.3757, 0.6256, 0.0431], ["Si", 0.6251, 0.3726, 0.0441], ["Si", 0.8739, 0.1291, 0.0465], ["Si", 0.6198, 0.8682, 0.043], ["Si", 0.8762, 0.6294, 0.0384], ["Si", 0.0122, 0.2204, 0.9977], ["Si", 0.2359, 0.0258, 0.9971], ["Si", 0.0155, 0.7331, 0.9899], ["Si", 0.227, 0.5276, 0.0014], ["Si", 0.5252, 0.2273, 0.9989], ["Si", 0.728, 0.0226, 0.0076], ["Si", 0.5217, 0.7181, 0.9974], ["Si", 0.7321, 0.5108, 0.9998], ["O", 0.294, 0.9949, 0.9513], ["O", 0.1293, 0.6341, 0.9844], ["O", 0.4239, 0.9755, 0.6346], ["Y", 0.9976, 0.9403, 0.8309], ["O", 0.7056, 0.8671, 0.5662], ["O", 0.9879, 0.4864, 0.5738], ["O", 0.858, 0.0366, 0.8708], ["Al", 0.5558, 0.99, 0.6696], ["O", 0.3703, 0.9663, 0.7875], ["Y", 0.9756, 0.666, 0.6304], ["O", 0.4798, 0.7231, 0.8189], ["Y", 0.0053, 0.6376, 0.8809], ["Al", 0.3941, 0.8601, 0.4994], ["O", 0.1727, 0.0738, 0.5946], ["O", 0.2026, 0.6204, 0.5414], ["O", 0.623, 0.139, 0.4461], ["Al", 0.7322, 0.4932, 0.6651], ["O", 0.7692, 0.3023, 0.4741], ["O", 0.8072, 0.9599, 0.9711], ["Y", 0.9906, 0.2946, 0.8006], ["O", 0.9767, 0.9728, 0.4796], ["Y", 0.5089, 0.6711, 0.6743], ["Y", 0.5796, 0.3324, 0.5172], ["O", 0.657, 0.0283, 0.6252], ["O", 0.1114, 0.7621, 0.8216], ["O", 0.8183, 0.0232, 0.7044], ["Y", 0.3036, 0.788, 0.8003], ["O", 0.2089, 0.5376, 0.8743], ["Al", 0.1908, 0.4796, 0.8229], ["Y", 0.4524, 0.3053, 0.7141], ["O", 0.0726, 0.1004, 0.7912], ["O", 0.2339, 0.351, 0.5651], ["O", 0.6189, 0.8399, 0.8814], ["O", 0.2809, 0.2775, 0.48], ["O", 0.4118, 0.2816, 0.6426], ["O", 0.5618, 0.1329, 0.6958], ["Al", 0.171, 0.4414, 0.9183], ["Y", 0.577, 0.4303, 0.9205], ["Al", 0.3146, 0.2777, 0.8651], ["Y", 0.2699, 0.103, 0.655], ["Al", 0.0873, 0.3612, 0.5926], ["O", 0.4031, 0.6572, 0.6163], ["O", 0.0043, 0.7358, 0.7024], ["O", 0.4539, 0.4649, 0.5545], ["O", 0.1611, 0.9625, 0.694], ["Al", 0.1525, 0.7999, 0.6908], ["O", 0.6387, 0.5705, 0.6279], ["Y", 0.005, 0.0437, 0.7284], ["Y", 0.3418, 0.4557, 0.617], ["O", 0.3907, 0.5092, 0.7015], ["Al", 0.454, 0.5596, 0.8344], ["O", 0.9637, 0.2392, 0.9487], ["O", 0.7981, 0.2331, 0.801], ["O", 0.1502, 0.6178, 0.4436], ["O", 0.7053, 0.3336, 0.6664], ["O", 0.1937, 0.2846, 0.9036], ["Y", 0.2704, 0.1515, 0.5392], ["Y", 0.7499, 0.2091, 0.7236], ["Al", 0.2755, 0.5642, 0.736], ["O", 0.9455, 0.2643, 0.8691], ["O", 0.4663, 0.7753, 0.54], ["O", 0.1375, 0.1189, 0.4467], ["O", 0.6996, 0.4951, 0.5292], ["Y", 0.275, 0.7744, 0.5817], ["O", 0.4718, 0.1666, 0.5546], ["Y", 0.3003, 0.469, 0.5094], ["O", 0.1161, 0.043, 0.8859], ["Y", 0.9972, 0.6665, 0.7706], ["O", 0.1574, 0.7595, 0.6367], ["O", 0.9984, 0.5087, 0.4891], ["O", 0.032, 0.5017, 0.8144], ["Y", 0.5068, 0.9825, 0.8397], ["O", 0.7675, 0.4394, 0.9554], ["Al", 0.8618, 0.402, 0.9073], ["O", 0.596, 0.5174, 0.8085], ["O", 0.951, 0.2506, 0.7298], ["Y", 0.5904, 0.6229, 0.5627], ["Y", 0.2769, 0.1403, 0.7805], ["Al", 0.6798, 0.5255, 0.7594], ["O", 0.7801, 0.7778, 0.4771], ["O", 0.6175, 0.628, 0.4416], ["O", 0.1276, 0.5054, 0.7359], ["O", 0.9348, 0.8813, 0.766], ["O", 0.3522, 0.1185, 0.8632], ["O", 0.4652, 0.4531, 0.468], ["Y", 0.5965, 0.304, 0.8165], ["Y", 0.7973, 0.8253, 0.7119], ["O", 0.2787, 0.4707, 0.9574], ["Y", 0.6017, 0.2288, 0.6197], ["O", 0.5139, 0.6065, 0.8866], ["O", 0.6334, 0.1229, 0.846], ["O", 0.7959, 0.631, 0.7763], ["O", 0.8311, 0.8078, 0.6433], ["Al", 0.478, 0.7659, 0.8992], ["O", 0.1492, 0.4635, 0.6348], ["O", 0.3155, 0.5534, 0.7941], ["O", 0.2606, 0.7274, 0.728], ["O", 0.9665, 0.7602, 0.941], ["O", 0.2634, 0.2117, 0.7149], ["O", 0.908, 0.0104, 0.5887], ["O", 0.8767, 0.7811, 0.855], ["O", 0.6666, 0.586, 0.7079], ["O", 0.7215, 0.3186, 0.8845], ["O", 0.4681, 0.7731, 0.9539], ["Al", 0.7835, 0.9312, 0.6117], ["O", 0.5934, 0.8489, 0.6925], ["O", 0.1247, 0.1242, 0.987], ["O", 0.4864, 0.293, 0.955], ["O", 0.892, 0.5111, 0.6666], ["O", 0.0122, 0.4672, 0.9195], ["O", 0.9783, 0.7297, 0.5571], ["O", 0.0462, 0.2412, 0.6358], ["O", 0.3158, 0.9489, 0.5379], ["Al", 0.2726, 0.0043, 0.8973], ["O", 0.3102, 0.7794, 0.4646], ["Y", 0.8038, 0.8873, 0.911], ["Al", 0.0546, 0.1889, 0.9042], ["Al", 0.0182, 0.1266, 0.5948], ["Y", 0.5254, 0.9716, 0.5672], ["O", 0.6177, 0.6031, 0.9808], ["O", 0.2135, 0.3167, 0.8197], ["Al", 0.7886, 0.1803, 0.8582], ["Y", 0.859, 0.3682, 0.5327], ["O", 0.0132, 0.2444, 0.5559], ["O", 0.499, 0.9654, 0.4794], ["Y", 0.0424, 0.3859, 0.6877], ["O", 0.6271, 0.1197, 0.9873], ["O", 0.7102, 0.2686, 0.5651], ["O", 0.3586, 0.8707, 0.877], ["O", 0.8186, 0.5439, 0.8777], ["Al", 0.0426, 0.5961, 0.5367], ["O", 0.4468, 0.2383, 0.7794], ["Y", 0.7058, 0.6715, 0.843], ["O", 0.6447, 0.3691, 0.7487], ["O", 0.4378, 0.3887, 0.8597], ["Y", 0.8757, 0.8731, 0.5257]]}, "structure_after_r2scan": {"lattice_angstrom": [[10.88, 0.0, 0.0], [0.0, 10.88, 0.0], [0.0, 0.0, 31.426]], "sites_fractional": [["Si", 0.0269, 0.0196, 0.4357], ["Si", 0.2346, 0.2263, 0.4343], ["Si", 0.0281, 0.528, 0.4377], ["Si", 0.2386, 0.7277, 0.4254], ["Si", 0.5306, 0.0241, 0.4337], ["Si", 0.7316, 0.2349, 0.4303], ["Si", 0.5224, 0.5201, 0.4272], ["Si", 0.7277, 0.7272, 0.4344], ["Si", 0.1236, 0.3735, 0.394], ["Si", 0.3784, 0.1233, 0.3914], ["Si", 0.1229, 0.8757, 0.3898], ["Si", 0.3791, 0.6222, 0.3845], ["Si", 0.6292, 0.3754, 0.3866], ["Si", 0.8804, 0.1234, 0.3922], ["Si", 0.6312, 0.8768, 0.391], ["Si", 0.8776, 0.6249, 0.3933], ["Si", 0.9993, 0.2516, 0.3476], ["Si", 0.2519, 0.9994, 0.3468], ["Si", 0.9977, 0.7501, 0.3469], ["Si", 0.2473, 0.4949, 0.3462], ["Si", 0.4986, 0.2501, 0.346], ["Si", 0.7545, 0.0009, 0.3469], ["Si", 0.5037, 0.7559, 0.3456], ["Si", 0.7566, 0.5019, 0.3461], ["Si", 0.125, 0.125, 0.3029], ["Si", 0.375, 0.375, 0.3029], ["Si", 0.125, 0.625, 0.3029], ["Si", 0.375, 0.875, 0.3029], ["Si", 0.625, 0.125, 0.3029], ["Si", 0.875, 0.375, 0.3029], ["Si", 0.625, 0.625, 0.3029], ["Si", 0.875, 0.875, 0.3029], ["Si", 0.0, 0.0, 0.2597], ["Si", 0.25, 0.25, 0.2597], ["Si", 0.0, 0.5, 0.2597], ["Si", 0.25, 0.75, 0.2597], ["Si", 0.5, 0.0, 0.2597], ["Si", 0.75, 0.25, 0.2597], ["Si", 0.5, 0.5, 0.2597], ["Si", 0.75, 0.75, 0.2597], ["Si", 0.125, 0.375, 0.2164], ["Si", 0.375, 0.125, 0.2164], ["Si", 0.125, 0.875, 0.2164], ["Si", 0.375, 0.625, 0.2164], ["Si", 0.625, 0.375, 0.2164], ["Si", 0.875, 0.125, 0.2164], ["Si", 0.625, 0.875, 0.2164], ["Si", 0.875, 0.625, 0.2164], ["Si", 0.0, 0.25, 0.1731], ["Si", 0.25, 0.0, 0.1731], ["Si", 0.0, 0.75, 0.1731], ["Si", 0.25, 0.5, 0.1731], ["Si", 0.5, 0.25, 0.1731], ["Si", 0.75, 0.0, 0.1731], ["Si", 0.5, 0.75, 0.1731], ["Si", 0.75, 0.5, 0.1731], ["Si", 0.125, 0.125, 0.1298], ["Si", 0.375, 0.375, 0.1298], ["Si", 0.125, 0.625, 0.1298], ["Si", 0.375, 0.875, 0.1298], ["Si", 0.625, 0.125, 0.1298], ["Si", 0.875, 0.375, 0.1298], ["Si", 0.625, 0.625, 0.1298], ["Si", 0.875, 0.875, 0.1298], ["Si", 0.0019, 0.9968, 0.0858], ["Si", 0.248, 0.2537, 0.0854], ["Si", 0.9956, 0.501, 0.0851], ["Si", 0.2474, 0.7544, 0.0849], ["Si", 0.4963, 0.998, 0.0864], ["Si", 0.7504, 0.2541, 0.0886], ["Si", 0.4983, 0.4988, 0.087], ["Si", 0.7513, 0.7497, 0.0858], ["Si", 0.1168, 0.3755, 0.0408], ["Si", 0.3759, 0.128, 0.0428], ["Si", 0.1224, 0.8756, 0.0375], ["Si", 0.3747, 0.6247, 0.0439], ["Si", 0.6243, 0.3726, 0.0449], ["Si", 0.8737, 0.1291, 0.0472], ["Si", 0.6194, 0.8681, 0.0437], ["Si", 0.8751, 0.629, 0.0392], ["Si", 0.0123, 0.2204, 0.9991], ["Si", 0.2357, 0.0258, 0.9989], ["Si", 0.0151, 0.7317, 0.9918], ["Si", 0.2265, 0.5262, 0.0025], ["Si", 0.5249, 0.2277, 0.0004], ["Si", 0.7279, 0.0225, 0.0088], ["Si", 0.5203, 0.7183, 0.9991], ["Si", 0.7307, 0.5107, 0.0013], ["O", 0.294, 0.996, 0.9528], ["O", 0.1281, 0.6322, 0.9858], ["O", 0.4273, 0.9749, 0.6363], ["Y", 0.9963, 0.9416, 0.8317], ["O", 0.7066, 0.8687, 0.5672], ["O", 0.9851, 0.4865, 0.5746], ["O", 0.8566, 0.0365, 0.8718], ["Al", 0.5594, 0.9902, 0.6709], ["O", 0.3692, 0.9693, 0.7892], ["Y", 0.9774, 0.6655, 0.6306], ["O", 0.4794, 0.7264, 0.8196], ["Y", 0.0034, 0.6376, 0.882], ["Al", 0.3924, 0.8613, 0.5004], ["O", 0.1731, 0.0782, 0.5971], ["O", 0.2027, 0.6127, 0.5435], ["O", 0.6205, 0.1405, 0.4478], ["Al", 0.7297, 0.4942, 0.6651], ["O", 0.7684, 0.2992, 0.4749], ["O", 0.8067, 0.9613, 0.9718], ["Y", 0.9898, 0.2949, 0.8012], ["O", 0.977, 0.9715, 0.4805], ["Y", 0.5097, 0.6727, 0.6736], ["Y", 0.5807, 0.3281, 0.516], ["O", 0.6594, 0.0289, 0.6266], ["O", 0.1118, 0.7649, 0.8225], ["O", 0.8174, 0.0227, 0.7061], ["Y", 0.3032, 0.7904, 0.8007], ["O", 0.2064, 0.5374, 0.8751], ["Al", 0.1894, 0.4807, 0.8234], ["Y", 0.4558, 0.3087, 0.7139], ["O", 0.0732, 0.1017, 0.7917], ["O", 0.2322, 0.3494, 0.5661], ["O", 0.6183, 0.8403, 0.8829], ["O", 0.2837, 0.2737, 0.4814], ["O", 0.4112, 0.284, 0.6434], ["O", 0.5609, 0.1326, 0.6974], ["Al", 0.1688, 0.4415, 0.9192], ["Y", 0.5737, 0.4311, 0.9221], ["Al", 0.3136, 0.2788, 0.8661], ["Y", 0.2749, 0.1012, 0.6562], ["Al", 0.0844, 0.3617, 0.593], ["O", 0.4019, 0.6563, 0.6164], ["O", 0.005, 0.7368, 0.7031], ["O", 0.4538, 0.4601, 0.5552], ["O", 0.1632, 0.963, 0.696], ["Al", 0.1531, 0.8009, 0.6916], ["O", 0.6374, 0.5718, 0.6276], ["Y", 0.0045, 0.0449, 0.7289], ["Y", 0.3399, 0.4562, 0.6163], ["O", 0.3929, 0.5131, 0.7031], ["Al", 0.4531, 0.5623, 0.8348], ["O", 0.9632, 0.2379, 0.9499], ["O", 0.7984, 0.2313, 0.802], ["O", 0.1492, 0.6181, 0.4457], ["O", 0.6964, 0.3358, 0.6673], ["O", 0.1918, 0.2851, 0.9043], ["Y", 0.2702, 0.1504, 0.5405], ["Y", 0.7495, 0.2101, 0.7237], ["Al", 0.2758, 0.5658, 0.737], ["O", 0.9448, 0.2641, 0.8697], ["O", 0.4658, 0.7756, 0.5409], ["O", 0.1373, 0.1181, 0.4491], ["O", 0.699, 0.4908, 0.5299], ["Y", 0.2722, 0.771, 0.5812], ["O", 0.4712, 0.1646, 0.557], ["Y", 0.2994, 0.465, 0.5092], ["O", 0.1154, 0.0432, 0.8872], ["Y", 0.9986, 0.6694, 0.7714], ["O", 0.1594, 0.7595, 0.6377], ["O", 0.9976, 0.5064, 0.4898], ["O", 0.0303, 0.5038, 0.8155], ["Y", 0.5047, 0.9839, 0.8414], ["O", 0.7655, 0.4403, 0.9565], ["Al", 0.8588, 0.4031, 0.9085], ["O", 0.5945, 0.5204, 0.8087], ["O", 0.9502, 0.2526, 0.7306], ["Y", 0.5884, 0.6191, 0.5617], ["Y", 0.2781, 0.1435, 0.7803], ["Al", 0.6793, 0.5282, 0.7597], ["O", 0.7784, 0.7731, 0.4793], ["O", 0.6158, 0.6285, 0.4438], ["O", 0.1289, 0.5045, 0.7375], ["O", 0.9348, 0.8824, 0.7669], ["O", 0.3518, 0.1199, 0.8651], ["O", 0.4658, 0.4549, 0.4696], ["Y", 0.5969, 0.3063, 0.8173], ["Y", 0.7988, 0.8226, 0.7124], ["O", 0.2773, 0.4699, 0.9582], ["Y", 0.5996, 0.2284, 0.6188], ["O", 0.5103, 0.6083, 0.8873], ["O", 0.632, 0.1238, 0.8465], ["O", 0.7948, 0.6351, 0.7764], ["O", 0.8322, 0.8076, 0.644], ["Al", 0.4769, 0.7672, 0.9008], ["O", 0.1473, 0.4644, 0.6354], ["O", 0.3152, 0.5554, 0.7954], ["O", 0.2569, 0.7286, 0.7301], ["O", 0.9657, 0.7588, 0.9427], ["O", 0.2656, 0.213, 0.7152], ["O", 0.9105, 0.0099, 0.5904], ["O", 0.8767, 0.7815, 0.8556], ["O", 0.6652, 0.5868, 0.7081], ["O", 0.7213, 0.3184, 0.8858], ["O", 0.4672, 0.7732, 0.9554], ["Al", 0.785, 0.9314, 0.6123], ["O", 0.5952, 0.8489, 0.6942], ["O", 0.1252, 0.1249, 0.9889], ["O", 0.4858, 0.2922, 0.9561], ["O", 0.8895, 0.5123, 0.6674], ["O", 0.0098, 0.4673, 0.9205], ["O", 0.983, 0.7292, 0.5582], ["O", 0.0379, 0.2454, 0.6363], ["O", 0.3153, 0.9477, 0.5403], ["Al", 0.2722, 0.006, 0.8988], ["O", 0.305, 0.7797, 0.4672], ["Y", 0.8041, 0.8863, 0.9126], ["Al", 0.053, 0.189, 0.905], ["Al", 0.0174, 0.1285, 0.5958], ["Y", 0.5256, 0.9686, 0.568], ["O", 0.6166, 0.6037, 0.9827], ["O", 0.2135, 0.3179, 0.8205], ["Al", 0.7876, 0.1799, 0.8588], ["Y", 0.8593, 0.367, 0.5321], ["O", 0.0133, 0.2441, 0.5563], ["O", 0.4948, 0.969, 0.4807], ["Y", 0.041, 0.3884, 0.6881], ["O", 0.6267, 0.1202, 0.9892], ["O", 0.7101, 0.2672, 0.5653], ["O", 0.358, 0.8723, 0.8788], ["O", 0.8163, 0.5459, 0.879], ["Al", 0.0423, 0.5937, 0.5369], ["O", 0.4474, 0.2426, 0.7796], ["Y", 0.7057, 0.6732, 0.8435], ["O", 0.6492, 0.371, 0.7502], ["O", 0.4371, 0.3893, 0.8606], ["Y", 0.8766, 0.871, 0.526]]}, "definitions": "The barrier for holes is the channel's valence edge less the insulator's, and that for electrons is the insulator's conduction edge less the channel's. By our own rule, the glass's valence edge passes over one filled level for every 20 anions, which in oxides usually puts it 0.2 to 0.7 eV under the highest, and with nitrogen can put it further. Its conduction edge passes over up to as many empty levels that are spread over fewer than ten atoms.", "run_times": ["r²SCAN and HSE06 on the channel's crystal in our DFT code (8 atoms): 26 s on 16 vCPUs (Intel Xeon).", "melt, quench and vibrations of the glass with PET-MAD, 6 runs (105 atoms): 1,989 to 2,184 s each on 4 vCPUs (AMD EPYC).", "r²SCAN relaxation of the glass in our DFT code, 6 runs (105 atoms): 94 to 702 s each on 16 vCPUs (AMD EPYC, Intel Xeon).", "levels of the glass in our DFT code, once with HSE06 and twice with dielectric-dependent PBE0, 6 runs (105 atoms): 182 to 399 s each on 16 vCPUs (AMD EPYC, Intel Xeon).", "melt and quench of the insulator on the channel with PET-MAD, 10 runs (224 atoms): 549 to 5,176 s each on 16 vCPUs (AMD EPYC, Intel Xeon).", "r²SCAN relaxation of the stack in our DFT code, 10 runs (224 atoms): 84 to 418 s each on 16 vCPUs (AMD EPYC, Intel Xeon)."]}